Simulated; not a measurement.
{"formula": "Sc2Ti3Sn4", "space_group": "P2_1/c", "property": "Mössbauer parameters", "of": {"nucleus": "119Sn"}, "method": {"name": "r²SCAN", "program": "dft", "known_error": "In our tests its isomer shifts missed 27 measured ones by 0.12 mm/s on average, and its splittings were typically a quarter off, and too large for tin(II)."}, "notes": ["The parameters are for atoms at rest. Velocities are for the γ ray of 23.87 keV. The splitting has the sign of eQVzz, for the excited level's tabulated quadrupole moment Q of −132 mb (Stone, IAEA, INDC(NDS)-0833, 2021). A site's number counts its element's sites in the structure's order.", "The hyperfine field rests on the calculated magnetic order, leaves out its orbital and dipolar parts, and isn't given as a value. At Sb in Pd₂MnSb it was 15% too large (Phys. Rev. C 13, OSTI 7362589).", "The isomer shift is against CaSnO₃ or SnO₂, from the density at the nucleus by a straight line that is fitted to the measured shifts of 27 sites. How well it ranks similar crystals hasn't been tested.", "Spin–orbit coupling is left out, which can move the gradients at and beside Sn. In our tests it moved some heavy elements' by next to nothing, and Bi's in Bi₂Se₃ by over half.", "The gradients are those of the magnetic state, whose order, uneven filling of the orbitals or slight distortion can give a site a gradient or an asymmetry that the structure's symmetry forbids.", "Where the asymmetry is near 1, the signs and Vzz's axis say little.", "The remaining notes are on the crystal's structure and ground state.", "r²SCAN can give a metal moments that are too large, or that the real one lacks, and can choose the wrong order."], "structure": {"cell": {"a": 7.47, "b": 7.46, "c": 7.308, "beta": 110.88}, "sites": [["Sc", "4e", 0.3132, 0.1727, 0.4505], ["Ti", "2a", 0, 0, 0], ["Ti", "4e", 0.2478, 0.6696, 0.2574], ["Sn", "4e", 0.0134, 0.1394, 0.6434], ["Sn", "4e", 0.4157, 0.5369, 0.6588]], "relaxed_in": "r²SCAN", "starting_structure": "a guess, made by putting other elements into another crystal's structure, and relaxing or resizing it with learned potentials"}, "values": {"sites": {"Sn1": {"isomer_shift_mm_per_s": 1.77, "quadrupole_splitting_mm_per_s": -0.97, "Vzz_1e21_V_per_m2": 11.0, "asymmetry": 0.65, "Vzz_axis": "at 66° to its shortest bond (to Ti)", "contact_hyperfine_field_T": null}, "Sn2": {"isomer_shift_mm_per_s": 1.8, "quadrupole_splitting_mm_per_s": 1.0, "Vzz_1e21_V_per_m2": 10.5, "asymmetry": 0.98, "contact_hyperfine_field_T": null}}, "mean_isomer_shift_mm_per_s": 1.78}, "ground_state": {"method": "r²SCAN", "program": "dft", "energy_above_hull_meV_per_atom": 0, "magnetic_order": "ferromagnetic"}, "notes_on_the_results": {"notes": ["At Sn1 the calculation gives a contact hyperfine field of −22.7 T, counted as positive along the crystal's net spin moment.", "At Sn2 the asymmetry is so near 1 that the quadrupole splitting and Vzz have no sign.", "At Sn2 the calculation gives a contact hyperfine field of −18.7 T, counted as positive along the crystal's net spin moment.", "By Löwdin's projections, Sn1's valence shell holds 1.39 s and 3.27 p electrons, of which the p orbital along the axis of Vzz holds 1.00 electrons, and the two across it 1.14 each on average; Sn2's valence shell holds 1.42 s and 3.30 p electrons, of which the p orbital along the axis of Vzz holds 1.01 electrons, and the two across it 1.14 each on average. These counts move charge from anions to cations, so they compare only between sites with like neighbours, and to about 0.03 electron. In our tests an imbalance of under 0.2 electron followed the gradient poorly. In a few test crystals an s electron was worth about +3.6 mm/s of shift, and a p electron −0.4."]}, "run_times": {"this_property": ["r²SCAN single point with electric field gradients, 2 runs (18 atoms, spin-polarised): 91 s (240 k-points) and 3.4 min (504 k-points) on 16 vCPUs (AMD EPYC).", "r²SCAN single point (18 atoms, 264 k-points, spin-polarised): 2.6 min on 16 vCPUs (AMD EPYC).", "Together these used 2.0 vCPU-hours."]}}